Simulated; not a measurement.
{"material": "amorphous BeHfO₃ on GaN", "family": "amorphous insulators on GaN and silicon carbide", "design": {"channel": "GaN", "host": "Be", "guest": "Hf", "share": 0.5, "nitrogen": 0}, "what": "one cell of amorphous BeHfO₃", "formula": "Be23Hf23O69", "method": "Quenched from the melt with the learned potential PET-MAD, which also gave the vibrations, and relaxed with its cell in r²SCAN (our DFT code). The gap with vibrations is from one snapshot, so its difference from the gap at rest is noisy. A gap is at Γ. It passes over one filled level for every 20 anions, and up to as many empty ones that are spread over fewer than ten atoms. The optical permittivity is from r²SCAN in VASP.", "check_against_measurements": {"summary": "Barriers for holes were compared with 18 photoemission values from three groups, mostly of simple oxides on GaN. A change of insulator within one group's values was 0.63 eV off, against 1.03 eV for predicting no change, but among the metal oxides alone it was hardly better than predicting no change. Barriers for electrons failed the same check (1.6 eV off, no better than no change), and oxynitrides, the interface's own dipole and the other properties are unchecked.", "properties": {"barrier for holes": {"bar": "missed, with an error in a change of 0.63 eV, where 0.5 was allowed and predicting no change gives 1.03", "least_change_taken_as_resolved": "0.65 eV"}}, "failed": {"barrier for electrons": "an error in a change of 1.63 eV, against a bar of 0.50 and 1.60 for predicting no change"}}, "known_limit": "Against 12 measured cases on GaN and SiC, ten of this method's conduction edges were within about 0.8 eV, as often high as low. MgO's was about 3 eV too low, and that of an oxide of Al and Ti 1.5 eV too high. So a change in the barrier for electrons between insulators was no better than predicting none.", "caveats": ["By our own rule, a cell is partly crystallised if its cations' strongest Bragg peak is over half a perfect crystal's. Glassy ones have 0.15 to 0.4 of it, and some lie between.", "The hybrid's gaps of these glasses can miss those of real films by about 2 eV either way. Silica's is 9.9 eV against a measured 8.9 (Afanas'ev and Stesmans, 2000), and MgO's barriers on GaN are 2.3 eV for holes and 0.1 for electrons, against a measured 1.2 and 2.8 (Supardan and colleagues, 2019)."], "quench_ps": 14.1, "partly_crystallised": false, "density_g_cm3": 7.269, "optical_permittivity_zz": 3.768, "gap_ev": {"r2scan": 4.876, "hse06": 6.045, "dielectric_dependent_pbe0": 6.971, "dielectric_dependent_pbe0_with_vibrations": 6.559}, "cations": {"Be": {"anions_around": 3.696, "median_bond_angstrom": 1.624}, "Hf": {"anions_around": 6.739, "median_bond_angstrom": 2.125}}, "largest_force_left_ev_angstrom": 0.025, "structure_from_learned_potential": {"lattice_angstrom": [[10.764, 0.0, 0.0], [0.0, 10.764, 0.0], [0.0, 0.0, 10.764]], "sites_fractional": [["O", 0.6631, 0.2857, 0.2404], ["Be", 0.1265, 0.7089, 0.121], ["O", 0.5387, 0.9066, 0.8498], ["O", 0.459, 0.4212, 0.3187], ["Be", 0.0542, 0.5485, 0.5019], ["O", 0.5435, 0.4982, 0.5328], ["Hf", 0.7411, 0.5854, 0.8119], ["Hf", 0.5865, 0.0953, 0.5245], ["Hf", 0.466, 0.4686, 0.1325], ["O", 0.2719, 0.3356, 0.8625], ["O", 0.4961, 0.3659, 0.9833], ["Be", 0.761, 0.5712, 0.1361], ["O", 0.2253, 0.1017, 0.1463], ["Hf", 0.0247, 0.0184, 0.1342], ["O", 0.1875, 0.9997, 0.7804], ["Hf", 0.1367, 0.2541, 0.4396], ["Be", 0.644, 0.7309, 0.1985], ["Hf", 0.421, 0.4564, 0.8272], ["O", 0.5108, 0.1136, 0.7043], ["Hf", 0.2946, 0.0314, 0.3141], ["O", 0.3975, 0.9516, 0.1681], ["O", 0.3957, 0.5899, 0.0167], ["O", 0.0701, 0.1113, 0.9774], ["O", 0.762, 0.0143, 0.8249], ["O", 0.6314, 0.1764, 0.9357], ["Hf", 0.9734, 0.7822, 0.6744], ["O", 0.972, 0.115, 0.7598], ["O", 0.4618, 0.0224, 0.4112], ["Hf", 0.914, 0.7571, 0.9922], ["O", 0.8442, 0.2874, 0.0476], ["O", 0.1644, 0.7746, 0.7086], ["Hf", 0.8849, 0.6657, 0.3363], ["O", 0.6156, 0.5745, 0.1831], ["O", 0.7441, 0.5892, 0.427], ["O", 0.7339, 0.0375, 0.4218], ["O", 0.1846, 0.5666, 0.5756], ["O", 0.0683, 0.8374, 0.1136], ["Be", 0.2949, 0.7288, 0.2987], ["Hf", 0.2078, 0.2435, 0.0103], ["O", 0.8543, 0.4844, 0.2112], ["O", 0.9631, 0.1837, 0.5267], ["Be", 0.7273, 0.3555, 0.7211], ["Be", 0.5314, 0.9075, 0.1909], ["O", 0.5758, 0.8144, 0.0781], ["Be", 0.6863, 0.9575, 0.3107], ["Be", 0.1898, 0.9165, 0.64], ["Hf", 0.6919, 0.9669, 0.9899], ["O", 0.0655, 0.9218, 0.5666], ["O", 0.8633, 0.9441, 0.0518], ["O", 0.0795, 0.3669, 0.0644], ["O", 0.0389, 0.3219, 0.2947], ["Be", 0.6056, 0.2034, 0.773], ["O", 0.5504, 0.6136, 0.8303], ["O", 0.3326, 0.9355, 0.6134], ["Hf", 0.1681, 0.4126, 0.7026], ["Be", 0.5102, 0.367, 0.604], ["O", 0.4687, 0.1815, 0.1366], ["O", 0.6447, 0.0264, 0.1801], ["O", 0.7996, 0.5775, 0.9951], ["O", 0.7473, 0.7039, 0.6628], ["Be", 0.7356, 0.2821, 0.9557], ["Be", 0.0402, 0.1692, 0.6529], ["O", 0.0354, 0.608, 0.0657], ["Be", 0.7948, 0.5935, 0.5676], ["Be", 0.5947, 0.1673, 0.1977], ["O", 0.0464, 0.5794, 0.3531], ["O", 0.3733, 0.1209, 0.9454], ["O", 0.3077, 0.2113, 0.3724], ["O", 0.0282, 0.4054, 0.5417], ["Hf", 0.6427, 0.4239, 0.3918], ["O", 0.567, 0.2756, 0.4985], ["Hf", 0.6952, 0.8718, 0.7187], ["O", 0.9292, 0.6532, 0.8225], ["Hf", 0.4643, 0.7446, 0.9403], ["Be", 0.4976, 0.216, 0.9955], ["O", 0.3649, 0.4016, 0.6377], ["Hf", 0.129, 0.4769, 0.2177], ["O", 0.9092, 0.1054, 0.2492], ["O", 0.7756, 0.4762, 0.6548], ["O", 0.7954, 0.7178, 0.1737], ["Be", 0.3752, 0.0729, 0.0912], ["O", 0.9435, 0.6474, 0.5455], ["Be", 0.1727, 0.8533, 0.8358], ["Be", 0.8324, 0.1145, 0.7515], ["O", 0.3795, 0.6913, 0.6], ["Be", 0.0535, 0.0316, 0.8466], ["O", 0.0201, 0.8724, 0.8651], ["Be", 0.9101, 0.3237, 0.5187], ["O", 0.5792, 0.9009, 0.5821], ["O", 0.8087, 0.3375, 0.4218], ["O", 0.7421, 0.7912, 0.8981], ["O", 0.7387, 0.2082, 0.695], ["Hf", 0.9355, 0.9993, 0.45], ["O", 0.3122, 0.8386, 0.8949], ["O", 0.2358, 0.4265, 0.3803], ["Hf", 0.9384, 0.4429, 0.9677], ["O", 0.1124, 0.0656, 0.3682], ["O", 0.0254, 0.4037, 0.8154], ["O", 0.8472, 0.9195, 0.6188], ["O", 0.7655, 0.391, 0.8637], ["Hf", 0.8569, 0.2898, 0.2393], ["O", 0.5675, 0.3512, 0.7412], ["O", 0.6025, 0.8352, 0.3042], ["Be", 0.3366, 0.3374, 0.3056], ["O", 0.2264, 0.6516, 0.2019], ["O", 0.2917, 0.3709, 0.1575], ["Be", 0.2526, 0.6602, 0.6774], ["O", 0.2724, 0.5645, 0.7893], ["O", 0.2753, 0.8531, 0.3703], ["O", 0.1679, 0.232, 0.6306], ["Hf", 0.4336, 0.8282, 0.4841], ["O", 0.409, 0.6711, 0.3632], ["Hf", 0.3658, 0.5343, 0.4852], ["Hf", 0.3802, 0.003, 0.7877], ["O", 0.912, 0.8478, 0.3529]]}, "structure_after_r2scan": {"lattice_angstrom": [[10.862, -0.312, -0.024], [-0.312, 10.512, -0.101], [-0.024, -0.101, 10.847]], "sites_fractional": [["O", 0.6593, 0.2975, 0.2374], ["Be", 0.1231, 0.7196, 0.1144], ["O", 0.5275, 0.8884, 0.8402], ["O", 0.4608, 0.4223, 0.3269], ["Be", 0.0618, 0.5481, 0.5114], ["O", 0.545, 0.5075, 0.5382], ["Hf", 0.7398, 0.5725, 0.8136], ["Hf", 0.5917, 0.0986, 0.5316], ["Hf", 0.4807, 0.4482, 0.1376], ["O", 0.2681, 0.3374, 0.8595], ["O", 0.5033, 0.3612, 0.9742], ["Be", 0.7651, 0.5705, 0.1382], ["O", 0.2303, 0.1028, 0.1417], ["Hf", 0.0245, 0.0264, 0.1485], ["O", 0.1871, 0.0099, 0.7877], ["Hf", 0.1285, 0.2474, 0.4297], ["Be", 0.6461, 0.7298, 0.1929], ["Hf", 0.4288, 0.4512, 0.8275], ["O", 0.5085, 0.112, 0.707], ["Hf", 0.2962, 0.0326, 0.3084], ["O", 0.3963, 0.9527, 0.1652], ["O", 0.4115, 0.5776, 0.0365], ["O", 0.0654, 0.1188, 0.9853], ["O", 0.7534, 0.0087, 0.8182], ["O", 0.6335, 0.1729, 0.9325], ["Hf", 0.9638, 0.7852, 0.685], ["O", 0.9709, 0.1164, 0.7588], ["O", 0.4612, 0.0287, 0.4127], ["Hf", 0.9076, 0.7612, 0.9967], ["O", 0.8468, 0.2921, 0.0496], ["O", 0.1561, 0.7797, 0.706], ["Hf", 0.8964, 0.6569, 0.3352], ["O", 0.6245, 0.5682, 0.1927], ["O", 0.7535, 0.5926, 0.4328], ["O", 0.7267, 0.0345, 0.4183], ["O", 0.1913, 0.5577, 0.5964], ["O", 0.0647, 0.8476, 0.1148], ["Be", 0.2865, 0.7327, 0.2997], ["Hf", 0.2089, 0.2501, 0.0132], ["O", 0.8628, 0.493, 0.2152], ["O", 0.9574, 0.1753, 0.5184], ["Be", 0.7378, 0.3462, 0.7129], ["Be", 0.5253, 0.8988, 0.1774], ["O", 0.5712, 0.809, 0.0667], ["Be", 0.6714, 0.966, 0.3012], ["Be", 0.1841, 0.9301, 0.6464], ["Hf", 0.6911, 0.9591, 0.9878], ["O", 0.0596, 0.9631, 0.5837], ["O", 0.8592, 0.9496, 0.0537], ["O", 0.0896, 0.3814, 0.0592], ["O", 0.0376, 0.3196, 0.2849], ["Be", 0.6075, 0.1998, 0.7755], ["O", 0.5585, 0.6095, 0.8332], ["O", 0.325, 0.943, 0.6152], ["Hf", 0.1664, 0.3876, 0.6957], ["Be", 0.5155, 0.373, 0.6077], ["O", 0.468, 0.1937, 0.1358], ["O", 0.6389, 0.0337, 0.1727], ["O", 0.7949, 0.5669, 0.9967], ["O", 0.7591, 0.6969, 0.6675], ["Be", 0.7446, 0.2779, 0.9529], ["Be", 0.0444, 0.1164, 0.6364], ["O", 0.0308, 0.6186, 0.0541], ["Be", 0.8073, 0.5901, 0.5702], ["Be", 0.5913, 0.1721, 0.1931], ["O", 0.0593, 0.5802, 0.3618], ["O", 0.3777, 0.1225, 0.9455], ["O", 0.3027, 0.2118, 0.3754], ["O", 0.0312, 0.3982, 0.5382], ["Hf", 0.6437, 0.4274, 0.3979], ["O", 0.5666, 0.2798, 0.5036], ["Hf", 0.6836, 0.8579, 0.7178], ["O", 0.9256, 0.6487, 0.8269], ["Hf", 0.4346, 0.7274, 0.9271], ["Be", 0.5013, 0.2125, 0.9905], ["O", 0.368, 0.4019, 0.6465], ["Hf", 0.1394, 0.4803, 0.2221], ["O", 0.8933, 0.1043, 0.2543], ["O", 0.7826, 0.4673, 0.6471], ["O", 0.7996, 0.7209, 0.1733], ["Be", 0.3713, 0.0751, 0.0885], ["O", 0.955, 0.6464, 0.5521], ["Be", 0.1643, 0.8615, 0.8385], ["Be", 0.8319, 0.1065, 0.7431], ["O", 0.3802, 0.6998, 0.6053], ["Be", 0.0486, 0.0403, 0.8527], ["O", 0.015, 0.878, 0.8659], ["Be", 0.9086, 0.3163, 0.5172], ["O", 0.5765, 0.9006, 0.5795], ["O", 0.808, 0.3358, 0.4209], ["O", 0.7447, 0.7872, 0.8962], ["O", 0.7357, 0.1961, 0.6822], ["Hf", 0.9145, 0.9957, 0.4456], ["O", 0.2957, 0.8442, 0.9034], ["O", 0.2366, 0.4274, 0.384], ["Hf", 0.9487, 0.4513, 0.9619], ["O", 0.1029, 0.0614, 0.3422], ["O", 0.0362, 0.4109, 0.8124], ["O", 0.8377, 0.9161, 0.6131], ["O", 0.7814, 0.3781, 0.8538], ["Hf", 0.8528, 0.2906, 0.2396], ["O", 0.5768, 0.3534, 0.7411], ["O", 0.5975, 0.8352, 0.2909], ["Be", 0.3352, 0.341, 0.312], ["O", 0.2219, 0.6632, 0.192], ["O", 0.2935, 0.3697, 0.1649], ["Be", 0.2575, 0.6684, 0.6891], ["O", 0.3161, 0.6038, 0.8115], ["O", 0.2644, 0.8574, 0.3724], ["O", 0.1651, 0.2142, 0.6159], ["Hf", 0.4209, 0.8386, 0.4865], ["O", 0.3932, 0.675, 0.3691], ["Hf", 0.369, 0.5375, 0.4953], ["Hf", 0.3783, 0.9997, 0.7932], ["O", 0.932, 0.8422, 0.35]]}, "run_times": ["r²SCAN and HSE06 on the channel's crystal in our DFT code (4 atoms): 11 s on 16 vCPUs (Intel Xeon).", "melt, quench and vibrations of the glass with PET-MAD, 6 runs (115 atoms): 3,082 to 3,896 s each on 4 vCPUs (AMD EPYC).", "r²SCAN relaxation of the glass in our DFT code, 6 runs (115 atoms): 161 to 520 s each on 16 vCPUs (AMD EPYC, Intel Xeon).", "levels of the glass in our DFT code, once with HSE06 and twice with dielectric-dependent PBE0, 6 runs (115 atoms): 367 to 739 s each on 16 vCPUs (AMD EPYC, Intel Xeon).", "melt and quench of the insulator on the channel with PET-MAD, 10 runs (297 atoms): 761 to 1,941 s each on 16 vCPUs (AMD EPYC, Intel Xeon).", "r²SCAN relaxation of the stack in our DFT code, 10 runs (387 atoms): 468 to 1,566 s each on 16 vCPUs (AMD EPYC, Intel Xeon)."]}